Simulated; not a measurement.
{"formula": "GeTe0.867Se0.133", "space_group": "R3m", "property": "random alloy", "of": {"alloy": "GeTe1-xSex", "x": 0.133}, "method": {"name": "r²SCAN+rVV10 on a special quasirandom cell of 90 atoms, at 0 K and without the entropy of mixing; the gap is HSE06's without spin–orbit coupling, self-consistent on one k-point, plus what a dense mesh adds in the end members, and with degenerate band edges averaged", "program": "Our DFT code, and icet 4.0 for the arrangement", "known_error": "In our tests on 27 semiconductors to which it gave under 1 eV, HSE06 missed the measured gap by 0.2 eV on average; in 15 alloys, mostly of tetrahedral semiconductors, its bowing was 0.2 eV off on average."}, "notes": ["A point with no name holds a band edge of an end member, and in the alloy may lie on a valley's slope.", "The distances are means over each shared site's 3 nearest atoms.", "The formation energy is relative to diamond Ge, trigonal Te and trigonal Se.", "Our list of phases has no other structure of this formula, so none was compared.", "Coordinates of k are in the reciprocal axes of the conventional cell."], "structure": {"cell": {"a": 4.139, "c": 10.79}, "sites": [["Ge", "3a", 0, 0, 0], [{"Te": 0.867, "Se": 0.133}, "3a", 0, 0, 0.4664]], "relaxed_in": "r²SCAN+rVV10", "starting_structure": "one between the relaxed GeTe and GeSe, both begun in the structure of GeTe, which is a calculated one from the Materials Project"}, "values": {"band_gap_eV": 0.75, "band_gap_with_spin_orbit_eV": 0.67, "gap_type": "indirect", "valence_top_at": "near k = (0.17, 0, 0.76)", "conduction_bottom_at": "zone-boundary point k = (0.5, 0, 0.5)", "least_direct_gap_eV": 0.94, "gaps_to_the_conduction_edge_at_other_points_eV": {"near k = (0.37, 0, 0.44)": 0.99}, "bowing_at_this_x_eV": -0.22, "end_members_gaps_in_this_structure_eV": {"GeTe": 0.72, "GeSe": 0.67}, "mixing_energy_meV_per_atom": 5.3, "interaction_parameter_eV_per_shared_site": 0.092, "formation_energy_eV_per_atom": -0.059, "density_g_per_cm3": 6.03, "volume_Å3_per_atom": 26.68, "volume_above_vegards_law_percent": 0.4, "mean_nearest_neighbour_distances_Å": {"Ge–Te": 2.81, "Ge–Se": 2.63}}, "ground_state": {"method": "r²SCAN+rVV10", "program": "our DFT code", "energy_above_hull_meV_per_atom": 33}, "repeats": [{"of": "a random alloy's supercell", "report": ["VASP and our DFT code each calculated the alloy's cell and its end members' again in r²SCAN+rVV10, with the atoms held. The cell had fewer k-points than for its values, whose error the two codes share.", "VASP's mixing energy is 0.0 meV per atom higher, and its forces on the cell differ by up to 0.03 eV/Å.", "On those k-points the cell's gap is 0.55 eV in VASP, and 0.56 in our DFT code. HSE06 wasn't repeated."], "run_times": {"this_calculation": ["Our DFT code, r²SCAN+rVV10 single point with band energies (90 atoms, 1 k-point, bands at 2 k-points): 31 s on 16 vCPUs (AMD EPYC).", "Our DFT code, r²SCAN+rVV10 single point with band energies, 2 runs (2 atoms, bands at 2 k-points): 7 s (9×9×9 k-mesh) and 8 s (1,024 k-points) on 4 vCPUs (AMD EPYC)."]}}], "notes_on_the_results": {"notes": ["The gap with spin–orbit coupling is HSE06's, less the 0.08 eV that the coupling takes from r²SCAN+rVV10's gap in this cell.", "The bowing is of the gap from near k = (0.17, 0, 0.76) to zone-boundary point k = (0.5, 0, 0.5), which is 0.72 eV in GeTe and 0.75 in GeSe.", "Among measured and predicted phases the hull is of GeTe (R-3m) and GeSe (R-3m), and lies 28 meV per atom below the end members in this structure, from which the mixing energy is taken.", "The structure is the supercell's average, in GeTe's symmetry, and the atoms lie up to 0.15 Å from its sites. A learned potential took the relaxation's first steps, and DFT finished it.", "The GeSe on the hull lies 29 meV per atom below a measured form, which is in space group Pnma (COD 1528768)."]}, "run_times": {"this_property": ["Our DFT code, r²SCAN+rVV10 single point, 5 runs (2 atoms): from 4 s (196 k-points, spin-polarised) to 10 s (360 k-points) on 4 vCPUs, summing to 35 s.", "Our DFT code, r²SCAN+rVV10 relaxation, 4 runs (2 atoms): from 7 s (7×7×7 k-mesh, 8 steps) to 13 s (432 k-points, 8 steps) on 4 vCPUs, summing to 39 s.", "Our DFT code, r²SCAN+rVV10 relaxation (90 atoms, 2×2×2 k-mesh, 5 steps): 3.8 min on 16 vCPUs (AMD EPYC).", "Our DFT code, r²SCAN+rVV10 single point with band energies, 8 runs (2 atoms): from 5 s (45 k-points, bands at 6 k-points) to 11 s (448 k-points, bands at 288 k-points) on 4 vCPUs, summing to 62 s.", "Our DFT code, r²SCAN+rVV10 single point with band energies (90 atoms, 1 k-point, bands at 13 k-points): 1.9 min on 16 vCPUs (AMD EPYC).", "Our DFT code, r²SCAN+rVV10+SOC single point with band energies, 3 runs (2 atoms): from 8 s (6×6×6 k-mesh, bands at 10 k-points) to 10 s (45 k-points, bands at 6 k-points) on 4 vCPUs, summing to 27 s.", "Our DFT code, r²SCAN+rVV10+SOC single point with band energies (90 atoms, 1 k-point, bands at 2 k-points): 3.3 min on 16 vCPUs (AMD EPYC).", "The learned potential PET-MAD, first guess at the structure, which DFT may not use (2 atoms): 12 s on 4 vCPUs (AMD EPYC).", "The learned potential PET-MAD, relaxations of the shaken end members, with the choice of their supercell (90 atoms): 61 s on 4 vCPUs (Intel Xeon).", "Our DFT code, HSE06 single point with band energies, 4 runs (2 atoms, bands at 6 k-points): from 10 s (45 k-points) to 14 s (7×7×7 k-mesh) on 16 vCPUs (AMD EPYC), summing to 47 s.", "icet and the learned potential PET-MAD, search for a special quasirandom structure, and its relaxation to start DFT from (90 atoms): 40 s on 4 vCPUs (Intel Xeon).", "Our DFT code, HSE06 single point with unfolded bands (90 atoms, 1 k-point, bands at 5 k-points): 58 min on 32 vCPUs (AMD EPYC).", "Together these used 34 vCPU-hours.", "Of these, the runs added for a random alloy's supercell (methods run: r²SCAN+rVV10, a learned potential, HSE06, r²SCAN+rVV10+SOC) used 34 vCPU-hours.", "A calculation may also rest on runs that weren't added for it.", "Its runs, timed or not, include those on its pure end members."]}}